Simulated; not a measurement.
{"formula": "CaTe", "space_group": "Fm-3m", "property": "relaxed structure and ground state", "method": {"name": "r²SCAN+rVV10", "program": "dft", "spin_orbit_shift_from": {"band gap": "r²SCAN+rVV10+SOC", "formation energy": "r²SCAN+rVV10+SOC"}, "in_general": "The crystal is relaxed with density functional theory in a plane-wave PAW code, using r²SCAN+rVV10, with spin. That is r²SCAN, a meta-GGA functional, with the nonlocal rVV10 term for dispersion forces. DFT starts from a learned potential's guess (PET-MAD or PET-OMat) where that lies near the starting structure, and from the starting structure too where the guess goes far. A few collinear magnetic orders are tried wherever a moment survives, and the relaxation keeps the starting symmetry unless such an order lowers it. All this is at 0 K, for perfectly ordered crystals, without zero-point energy, spin–orbit coupling or a Hubbard U."}, "values": {"volume_Å3_per_atom": 31.98, "density_g_per_cm3": 4.35, "formation_energy_eV_per_atom": -1.927, "cohesive_energy_eV_per_atom": 4.29, "band_gap_eV": 1.88, "least_direct_gap_eV": 3.01, "formation_energy_with_spin_orbit_eV_per_atom": -1.917, "band_gap_with_spin_orbit_eV": 1.6, "magnetic_order": "none"}, "structure": {"cell": {"a": 6.348}, "sites": [["Ca", "4a", 0, 0, 0], ["Te", "4b", 0.5, 0.5, 0.5]], "relaxed_in": "r²SCAN+rVV10", "starting_structure": "a measured one from the Crystallography Open Database", "before_relaxation": {"space_group": "Fm-3m", "cell": {"a": 6.345}, "sites": [["Ca", "4a", 0, 0, 0], ["Te", "4b", 0.5, 0.5, 0.5]]}}, "measured": ["Measured at an unlisted temperature: a = 6.345 Å (Wyckoff, Crystal Structures, volume 1, 1963; COD 9008608). The relaxed volume is 0.1% larger."], "notes_on_the_results": {"notes": ["Relaxed CaTe: space group Fm-3m, 2 atoms in the primitive cell, 31.98 Å³ per atom, 4.35 g/cm³", "Neighbours: Ca has 6 Te at 3.17 Å [CaTe₆ octahedron]. Te has 6 Ca at 3.17 Å.", "Formation energy: −1.927 eV per atom, from fcc Ca (space group Fm-3m) and trigonal Te (space group P3_121).", "Magnetism: no moments survive from a start with parallel spins.", "Band gap (r²SCAN+rVV10): 1.88 eV, indirect, from Γ to X. The least direct gap is 3.01 eV, at X.", "Band gap in r²SCAN+rVV10, with spin–orbit coupling: 1.60 eV, against 1.88 eV without it. With it the least direct gap is 2.78 eV.", "In r²SCAN+rVV10 the coupling raises the formation energy by 0.010 eV per atom, to −1.917."]}, "run_times": {"this_calculation": ["r²SCAN+rVV10 single point, 3 runs (2 atoms): from 2 s (9×9×9 k-mesh) to 5 s (5×5×5 k-mesh, spin-polarised) on 4 vCPUs (AMD EPYC), summing to 9 s.", "r²SCAN+rVV10 relaxation (2 atoms, 5×5×5 k-mesh, 4 steps): 5 s on 4 vCPUs (AMD EPYC).", "r²SCAN+rVV10 single point with band energies, 4 runs (2 atoms, 5×5×5 k-mesh): from 2 s (bands at 48 k-points) to 2 s (bands at 4 k-points) on 4 vCPUs (AMD EPYC), summing to 8 s.", "r²SCAN+rVV10+SOC single point with band energies, 2 runs (2 atoms, 5×5×5 k-mesh): 7 s (bands at 9 k-points) and 13 s (with a search for the band edges over many further k-points) on 4 vCPUs (AMD EPYC).", "Together these used 2.8 vCPU-minutes."]}}